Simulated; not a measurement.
{"film": "amorphous InGaZnO₄ of low density (5.24 g/cm³)", "defect": "one H in an oxygen vacancy", "series": "Single H atoms in oxygen vacancies in amorphous InGaZnO₄ of low density (5.24 g/cm³), from site to site", "method": "Plane-wave PAW DFT in our DFT code, at the one k-point (¼, ¼, ¼) and at the film's own fixed lattice. r²SCAN found the structures, with the middle of a smooth cutoff at 330 eV in the searches and then at 540 eV. HSE06, DD-PBE0 and HISS are single points at those structures, at 510 eV. DD-PBE0 has 1/ε∞ = 0.307 of exact exchange, by the film's calculated ε∞, and HISS is a double range-separated hybrid. An even number of electrons was relaxed without spin, and then tested for a lower magnetic state in r²SCAN, but in the hybrids only at saddles with a narrow gap. \"HSE06, relaxed\" is no single point, but has each structure converged again in HSE06. At each charge DFT relaxed starting structures about the site, and for a full shell that stayed there a learned potential proposed more. The lowest form at the site was taken, which needn't be the lowest in the cell. Where hops were searched, it then settled, step by step, into any lower minimum that it reaches with its electrons kept, either over less than 0.2 eV or, if that minimum is no hop away, by a way no higher than its lowest hop. Values are for the settled form unless they say otherwise. Only forms with the H on metal were searched, and a hydroxyl beside trapped electrons may lie lower. Further electrons count as the defect's if a metal within 4.2 Å of the H has a good share of them, so their trap may be a new bond beside it. Some starts at −1 moved metals or an O by 1 to 3 Å to make room for one, and how fast such a form arises is unknown. The learned potential followed up only the first round of those starts, and only where that gave a new or lower form. A formation energy has the Fermi level at the conduction edge, counts O from ½O₂ and H from ½H₂ at rest, and has Kumagai and Oba's correction for a charge's images. A level (q/q′) is the Fermi level at which those charges tie. Levels are counted from the same method's conduction edge in the perfect cell, with its atoms at rest, so a negative one is in the gap and a positive one in the band. That edge is at Γ, from a 2×2×2 mesh. Electrons that spread over more than a quarter of the atoms are the band's, and give no value. Atoms' shares and charges, lengths and harmonic wavenumbers are r²SCAN's. A free energy adds the ideal gas and three modes for each atom that comes or goes, and no other change in the film's vibrations or edges. To see whether the glass itself had relaxed, each full shell's form was undone, with any missing O put back in the best of up to 25 holes. A form one hop away wasn't, and may include such a gain. It's the end of one of the lowest few hops, and others may end lower. In, Ga and Zn count as bonded to O within 2.65, 2.35 and 2.5 Å, and to H within 2.45, 2.2 and 2.25. A bond to O is broken or made if it passes that by 0.15 Å on both sides. Coordinates are in Å from the O, the vacant site, the H or the middle of two H.", "film's_making": "The film is modelled by 8 cubic, periodic and stoichiometric cells of 168 atoms, with no surface and no hydrogen of their own. A learned potential cooled each from a melt, at 10 K/ps from 1,900 to 700 K, in a swollen box that it then released, which left it less dense, with wider voids. r²SCAN relaxed the cells to zero pressure, though a cube keeps a shear stress of about 1 GPa, and aged them: it put a vacancy (neutral, and +2) or a proton at each O, or a hydride beside each metal atom, relaxed, undid that and relaxed again, and kept any form that was over 0.04 eV lower with no O–O or metal–metal bond. A wider search can still find lower ones. A sputtered or ALD film isn't made so, and its structure may differ.", "known_errors": "At 34 sites r²SCAN's search was repeated with twice the effort and another seed. Of their 60 forms, 49 kept their energy within 0.05 eV. Seven came out lower, by up to 0.4 eV (about 30% of r²SCAN's gap), and four higher, by up to 0.75. Forms in five compositions were relaxed again in cells eight times as large, in r²SCAN at the lower cutoff and with no new search. Some bare vacancies then gave their electrons to the band, and fell by 0.4 to 1.5 eV (30% of r²SCAN's gap or more), so the small cell can hold forms that a film wouldn't. They were all three neutral ones whose filled level lay within 0.3 eV of the conduction edge, three of 13 from there to 0.7, and seven of nine at +1 within 0.6, but none of 13 deeper forms. With electrons kept at the defect, 39 levels moved by 0.05 eV (root mean square; 4% of that gap), and 81 formation energies by 0.06, but 20 others, in which more than five atoms move over 0.5 Å, by 0.18 (15%). At the same structures, 16 r²SCAN levels differed in VASP by 0.04 eV, and 40 formation energies by 0.07 (root mean squares; 3 and 5% of the gap). From each method's conduction edge, 29 levels lay on average 0.57 eV higher in r²SCAN than in the RPA with G₀W₀'s edge, and 0.40 higher in HSE06 (19 and 14% of G₀W₀'s gap). DD-PBE0's and HISS's differed from the RPA's by 2 and 5% of it (root mean squares), though their gaps are 17% wider. Those tests were made before starts that rearrange the film were added at −1. With about twice the starts, that form's energy then stayed within 0.05 eV at 11 of 16 sites, fell at two, by up to 0.7 eV (about half of r²SCAN's gap), and rose at three, by up to 0.5. In cells eight times as large, 20 forms with two electrons trapped beside one H were relaxed again too. Five of the nine whose filled level lay over r²SCAN's conduction edge or within 0.3 eV of it gave them to the band, but none of 11 deeper ones. With their electrons kept, their levels moved by 0.05 eV (root mean square; 3% of r²SCAN's gap). ", "lab_check": "We found no measured thermodynamic level or formation energy of this defect in an amorphous film, so those and their trends with composition are unchecked. In crystalline ZnO, r²SCAN makes H on an O site a shallow donor, as is observed. Five of hydrogen's harmonic wavenumbers in crystalline ZnO and In₂O₃ were 5.3% from measured ones in r²SCAN (root mean square, with the stretches' anharmonicity taken out), which just misses our bar of 5%. This defect's two were 8% low and 5% high. HSE06's gap of amorphous InGaZnO₄ is 21% under measured ones, and DD-PBE0's and HISS's are 8 to 9% over.", "cell": {"atoms": "In24 Ga24 Zn24 O96", "side_Å": 13.43, "film's_density_g/cm³": 5.24}, "site": "cell 1, site 110 (InGaZn), an O that was chosen at random, apart from its cell's others", "that_O_in_the_perfect_film": {"its_metals_(and_how_many_O_each_has)": "Ga at 1.82 Å (4 O), Zn at 1.90 Å (4 O), In at 2.11 Å (4 O)", "Bader_charge_e": -1.32, "electron's_potential_energy_over_the_mean_at_O_eV": 0.11, "atoms_within_3.5_Å_xyz": "O 0.00 0.00 0.00; Ga 1.12 -0.87 1.14; Zn -1.06 -0.95 -1.27; In 0.03 1.96 0.77; O 2.47 0.43 1.42; O -1.54 2.54 -0.39; O 0.13 1.27 2.71; O 0.26 -1.65 2.53; O -2.94 -0.68 -0.51; Zn -2.84 1.24 0.18; O 0.07 -2.55 -1.80; O 2.11 -2.28 0.44; O -2.64 0.69 2.02; O 1.55 3.09 0.03; O -1.53 -0.59 -3.09"}, "cell's_gap_eV": {"r²SCAN": 1.5, "HSE06": 2.66, "DD-PBE0": 3.92, "HISS": 3.55, "HSE06, relaxed": 2.73}, "calculated_static_permittivity_in_the_correction": 10.0, "charges": [{"charge": "+1", "starting_structures": "27", "hydrogen_is": "H on metal", "hydrogen": [{"nearest_O_Å": 2.685, "its_metals": "Ga at 1.62 Å (3 O), Zn at 1.73 Å (3 O)", "Bader_charge_e": -0.45}], "from_the_chosen_site_Å": 0.53, "film's_change": {"furthest_move": "O by 0.87 Å", "move_over_0.5_Å": "2 O", "bonds_broken": "2 In–O", "bonds_made": "1 In–O and 1 Zn–O"}, "atoms_within_3.5_Å_xyz": "H 0.00 0.00 0.00; Ga 1.28 -0.36 0.93; Zn -0.88 -0.71 -1.31; O 2.19 1.27 0.89; O -2.63 -0.31 -0.50; O 0.62 -1.06 2.47; O -0.98 2.62 -0.46; O 0.37 -2.13 -1.86; Zn -2.45 1.61 0.22; In 0.52 2.73 0.97; O 2.39 -1.70 0.33; O 0.32 1.77 2.78; O -2.40 1.07 2.04; O -1.25 -0.19 -3.11; In -0.92 0.03 3.35", "H's_wavenumbers_cm⁻¹": [1810, 868, 573], "formation_energy_eV": {"r²SCAN": 3.23, "HSE06": 3.35, "DD-PBE0": 3.93, "HISS": 3.96, "HSE06, relaxed": 3.37}, "of_which_the_images'_correction_in_r²SCAN_eV": 0.13, "a_lower_form_one_hop_away": {"hop": "H moves among the metals", "barrier_in_r²SCAN_eV": 1.0, "formation_energy_eV": {"r²SCAN": 2.78, "HSE06": 2.73, "DD-PBE0": 3.28, "HISS": 3.27, "HSE06, relaxed": 2.76}}, "to_add_for_a_free_energy_eV": {"for its O, against 0.2 bar of O₂": {"100 °C": -0.39}, "for its H, against 0.05 bar of H₂": {"100 °C": 0.32}, "note": "Those two gases can't be in equilibrium together. In H₂, water sets a far lower potential for O, which wasn't calculated."}}, {"charge": "0", "starting_structures": "12, of which 4 gave electrons to the conduction band", "hydrogen_is": "H on metal", "hydrogen": [{"nearest_O_Å": 2.796, "its_metals": "Ga at 1.65 Å (4 O), Zn at 1.75 Å (3 O)", "Bader_charge_e": -0.45}], "trapped_electrons": {"of_the_highest_filled_level": "In with 4 O has 27% (and gains 0.38 e)"}, "from_the_chosen_site_Å": 0.26, "film's_change": {"furthest_move": "In by 0.95 Å", "move_over_0.5_Å": "1 In", "bonds_made": "1 In–O"}, "trapped_electrons'_Kohn–Sham_level_eV": {"r²SCAN": 0.06, "HSE06": -0.27, "DD-PBE0": -1.23, "HISS": -0.59, "HSE06, relaxed": -0.56}, "formation_energy_eV": {"r²SCAN": 3.54, "HSE06": 3.59, "DD-PBE0": 3.75, "HISS": 4.1, "HSE06, relaxed": 3.58}}, {"charge": "−1", "starting_structures": "67, of which 15 gave electrons to the conduction band, 1 trapped their charge elsewhere in the film and 4 went to another place or bonding", "hydrogen_is": "H on metal", "hydrogen": [{"nearest_O_Å": 2.758, "its_metals": "Ga at 1.65 Å (4 O), Zn at 1.72 Å (3 O)", "Bader_charge_e": -0.45}], "trapped_electrons": {"of_the_highest_filled_level": "In with 4 O has 31% (and gains 0.82 e)"}, "from_the_chosen_site_Å": 0.27, "film's_change": {"furthest_move": "In by 1.10 Å", "move_over_0.5_Å": "1 In and 1 O", "bonds_made": "1 Ga–O"}, "atoms_within_3.5_Å_xyz": "H 0.00 0.00 0.00; Ga 0.99 -0.32 1.28; Zn -1.01 -0.76 -1.17; O 2.02 -1.81 0.51; O -1.20 2.43 -0.56; O 0.22 1.31 2.45; O 0.09 -2.30 -1.73; O -2.83 -0.49 -0.41; O 0.22 -1.41 2.55; Zn -2.57 1.44 0.28; O 2.55 0.73 1.50; O -1.45 -0.33 -3.00; Ga 1.69 -2.78 -0.98; In -0.23 3.21 1.26; O -2.65 0.88 2.11", "H's_wavenumbers_cm⁻¹": [1719, 867, 584], "trapped_electrons'_Kohn–Sham_level_eV": {"r²SCAN": 0.26, "HSE06": -0.06, "DD-PBE0": -0.96, "HISS": -0.28, "HSE06, relaxed": -0.37}, "formation_energy_eV": {"r²SCAN": 3.98, "HSE06": 3.84, "DD-PBE0": 3.55, "HISS": 4.17, "HSE06, relaxed": 3.77}, "of_which_the_images'_correction_in_r²SCAN_eV": 0.11, "to_add_for_a_free_energy_eV": {"for its O, against 0.2 bar of O₂": {"100 °C": -0.39}, "for its H, against 0.05 bar of H₂": {"100 °C": 0.31}, "note": "Those two gases can't be in equilibrium together. In H₂, water sets a far lower potential for O, which wasn't calculated."}}], "level_(+1/−1)_from_the_conduction_edge_eV": {"r²SCAN": 0.38, "HSE06": 0.24, "DD-PBE0": -0.19, "HISS": 0.1, "HSE06, relaxed": 0.2}, "that_level_with_the_lower_forms_one_hop_away_eV": {"r²SCAN": 0.6, "HSE06": 0.55, "DD-PBE0": 0.14, "HISS": 0.45, "HSE06, relaxed": 0.5}, "stable_charge_at_the_conduction_edge,_before_any_hop": {"r²SCAN": "+1", "HSE06": "+1", "DD-PBE0": "−1", "HISS": "+1", "HSE06, relaxed": "+1"}, "those_methods_agree_on_it": false, "formation_energy_of_this_site's_vacancy_with_no_H,_before_any_settling_elsewhere,_by_charge_eV": {"+2": {"r²SCAN": 4.17, "HSE06": 4.46, "DD-PBE0": 5.59, "HISS": 5.48, "HSE06, relaxed": 4.52}, "0": {"r²SCAN": 3.66, "HSE06": 3.5, "DD-PBE0": 3.63, "HISS": 3.95, "HSE06, relaxed": 3.5}}, "energy_of_filling_it_from_H₂,_for_each_H,_with_electrons_at_the_conduction_edge_eV": {"from charge 0 to +1": {"r²SCAN": -0.43, "HSE06": -0.15, "DD-PBE0": 0.29, "HISS": 0.02, "HSE06, relaxed": -0.13}, "from charge +2 to +1": {"r²SCAN": -0.94, "HSE06": -1.11, "DD-PBE0": -1.66, "HISS": -1.51, "HSE06, relaxed": -1.16}}, "notes": ["At charge 0, in r²SCAN, HSE06, HISS and relaxed HSE06, the highest filled level lies over the conduction edge or within 0.6 eV of it, so in a larger cell the band may take its electrons.", "At charge −1, in r²SCAN, HSE06 and HISS, the highest filled level lies over the conduction edge or within 0.3 eV of it, so in a larger cell the band may take its electrons.", "In DD-PBE0, the other charge is the stable one after that hop."], "note_on_the_runs": "A run of rough relaxations has up to four, with the time of all and the steps of the longest.", "run_times": ["rough r²SCAN relaxations of a search, in our DFT code, 26 runs (168 atoms): 51 to 759 s each on 8 vCPUs (AMD EPYC).", "relaxations with a learned potential, and not DFT, 2 runs (168 atoms): 8 to 9 s each on one shared H100.", "rough r²SCAN relaxations of a search, in our DFT code, 22 runs (168 atoms): 167 to 1,578 s each on 4 vCPUs (AMD EPYC, Intel Xeon).", "r²SCAN relaxation and single point, in our DFT code, 3 runs (168 atoms): 254 to 500 s each on 8 vCPUs (AMD EPYC).", "single points in HSE06, DD-PBE0, HISS, with the search for lower states, in our DFT code (168 atoms): 45 s on one H100.", "HSE06 relaxation and single point, in our DFT code, 3 runs (168 atoms): 23 to 53 s each on one H200.", "r²SCAN force constants by finite differences, in our DFT code, 3 runs (168 atoms): 244 to 279 s each on 8 vCPUs (AMD EPYC).", "single points in HSE06, DD-PBE0, HISS, with the search for lower states, in our DFT code, 3 runs (168 atoms): 45 to 110 s each on one H200.", "the molecule O₂ in each method, in our DFT code (2 atoms): 46 s on one H200.", "the molecule H₂ in each method, in our DFT code (2 atoms): 47 s on one H200.", "r²SCAN relaxation and single point, in our DFT code (168 atoms): 16 s on one H200.", "HSE06 relaxation and single point, in our DFT code (168 atoms): 22 s on one H100.", "single points in r²SCAN, HSE06, DD-PBE0, HISS, with the search for lower states, in our DFT code (168 atoms): 133 s on one H200.", "single points in HSE06, with the search for lower states, in our DFT code (168 atoms): 43 s on one H200."]}